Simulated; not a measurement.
{"material": "amorphous Hf₀.₈Si₀.₂O₂ on Si₃Ge", "family": "amorphous insulators on silicon, germanium and other cubic channels", "design": {"channel": "Si3Ge", "host": "Hf", "guest": "Si", "share": 0.2, "nitrogen": 0}, "what": "one periodic stack of amorphous Hf₀.₈Si₀.₂O₂ and Si₃Ge(001), with two interfaces", "formula": "Hf32Ge24O96Si72", "method": "A stack is periodic, with two abrupt interfaces on Si₃Ge(001), and has no native oxide, interlayer, hydrogen or fixed charge. The insulator has just enough extra anions to take the electrons of the faces' cut bonds. The channel is an unstrained, ordered cell of eight atoms, and not a random alloy. The insulator was melted and quenched between the faces by the learned potential PET-MAD, with every mass set to 25 u, under restraints that keep the channel whole, its back bonds free of anions, the anions apart and the film unpolarised. Then r²SCAN relaxed it for up to about eight steps at one k-point, with the channel's inner planes held, and lined up the two sides by the potentials at their atoms. The insulator's edges are medians over 6 cells of the glass alone, which PET-MAD quenched and r²SCAN relaxed. They are from PBE0 with 1/ε∞ of exact exchange, in one snapshot of PET-MAD's zero-point and 300 K vibrations. The channel's edges are HSE06's at r²SCAN's lattice, with the valence edge raised as spin–orbit coupling raises r²SCAN's. The code is our DFT code, but for the channel's lattice and spin–orbit shift and the glass's ε∞, which are VASP's.", "check_against_measurements": {"summary": "This method failed its check, against internal photoemission from one group on 12 channels and photoemission from seven groups on silicon. Between channels, a change in the insulator's conduction edge over the channel's valence edge was 0.68 eV off (root mean square), where 0.5 was allowed and predicting no change gives 0.70. A change of insulator was 0.69 eV off for electrons, against 0.64, and 0.87 for holes, against 0.92. Without silica, both were about twice as far off as predicting no change. Against internal photoemission, the conduction edges of insulators other than silica lay 0.5 eV too low on silicon, on average, and 0.5 eV too high on germanium. Barriers for holes were 0.7 eV too high on average, and Al₂O₃'s and HfO₂'s on silicon 0.9 to 2.3 eV too high. Nine of the alloy channels weren't compared, SiGe among them. The channel's gap, which the barrier for electrons subtracts, is unchecked, as are the density, the permittivity and the bonds.", "properties": {}}, "caveats": ["The potential feels no long-range field, and it sets where the ions near the interface end up, and so the interface's dipole. Melting eight pairs again in r²SCAN moved their mean barriers by up to 0.7 eV, and the standard errors leave that out.", "A stack has a gap if r²SCAN gives it over 0.3 eV at its one k-point. The others are averaged in, and the mean is unsound if they are the majority.", "By our own rule, a cell is partly crystallised if its cations' strongest Bragg peak is over half a perfect crystal's. Glassy ones have 0.15 to 0.4 of it, and some lie between.", "The hybrid's gaps of these glasses can miss those of real films by about 2 eV either way. Silica's is 9.9 eV against a measured 8.9 (Afanas'ev and Stesmans, 2000)."], "against_photoemission": "This very pair wasn't compared. In the check's Hf₀.₇Si₀.₃O₂ on Si, the insulator's conduction edge over the channel's valence edge is 0.37 eV below the median of 2 series of measurements (whose values span 0.5 eV), and the barrier for holes is 1.20 eV above the median of 2 series of measurements (whose values span 0.6 eV). In the check's Hf₀.₉Si₀.₁O₂ on Si, the insulator's conduction edge over the channel's valence edge is 0.25 eV below one group's measured value, and the barrier for holes is 0.63 eV above one group's measured value. This design may miss by another amount.", "this_stack": {"electron_barrier_ev": 1.969, "hole_barrier_ev": 3.714, "r2scan_gap_at_one_k_point_ev": 1.199}, "mean_of_all_stacks": {"electron_barrier_ev": 2.032, "hole_barrier_ev": 3.651, "percent_with_a_gap": 100.0}, "partly_crystallised": false, "strongest_bragg_peak_of_the_cations": 0.222, "mean_atom_of_the_channel_faces": {"bonds_to_insulator_anions": 2.0, "bonds_to_insulator_cations": 0.0, "bonds_along_the_face": 0.0, "share_with_under_four_bonds": 0.0}, "largest_force_left_ev_angstrom": 0.426, "quench_ps": 13.8, "structure_from_learned_potential": {"lattice_angstrom": [[10.99, 0.0, 0.0], [0.0, 10.99, 0.0], [0.0, 0.0, 30.538]], "sites_fractional": [["Si", 0.9647, 0.9837, 0.4492], ["Si", 0.26, 0.2627, 0.4574], ["Si", 0.9969, 0.5332, 0.4569], ["Si", 0.2262, 0.7195, 0.4508], ["Si", 0.5115, 0.0129, 0.4474], ["Si", 0.721, 0.2131, 0.4606], ["Si", 0.4657, 0.4703, 0.4469], ["Si", 0.7681, 0.7715, 0.4447], ["Ge", 0.1095, 0.3737, 0.4145], ["Si", 0.3713, 0.1317, 0.4075], ["Ge", 0.1186, 0.8717, 0.4085], ["Si", 0.3665, 0.6185, 0.4045], ["Ge", 0.6225, 0.3619, 0.4101], ["Si", 0.8636, 0.1284, 0.4072], ["Ge", 0.6197, 0.8745, 0.403], ["Si", 0.8809, 0.6336, 0.4026], ["Si", 0.9954, 0.25, 0.3632], ["Ge", 0.2492, 0.0008, 0.3623], ["Si", 0.0027, 0.7522, 0.3581], ["Ge", 0.2388, 0.4919, 0.3612], ["Si", 0.4982, 0.2475, 0.3604], ["Ge", 0.7491, 0.0011, 0.3588], ["Si", 0.4945, 0.7448, 0.3604], ["Ge", 0.7483, 0.4974, 0.3626], ["Si", 0.1236, 0.1264, 0.3149], ["Si", 0.3764, 0.3736, 0.3149], ["Si", 0.1236, 0.6264, 0.3149], ["Si", 0.3764, 0.8736, 0.3149], ["Si", 0.6236, 0.1264, 0.3149], ["Si", 0.8764, 0.3736, 0.3149], ["Si", 0.6236, 0.6264, 0.3149], ["Si", 0.8764, 0.8736, 0.3149], ["Si", 0.9986, 0.0014, 0.2709], ["Si", 0.2514, 0.2486, 0.2709], ["Si", 0.9986, 0.5014, 0.2709], ["Si", 0.2514, 0.7486, 0.2709], ["Si", 0.4986, 0.0014, 0.2709], ["Si", 0.7514, 0.2486, 0.2709], ["Si", 0.4986, 0.5014, 0.2709], ["Si", 0.7514, 0.7486, 0.2709], ["Ge", 0.1236, 0.3736, 0.2259], ["Si", 0.3764, 0.1264, 0.2259], ["Ge", 0.1236, 0.8736, 0.2259], ["Si", 0.3764, 0.6264, 0.2259], ["Ge", 0.6236, 0.3736, 0.2259], ["Si", 0.8764, 0.1264, 0.2259], ["Ge", 0.6236, 0.8736, 0.2259], ["Si", 0.8764, 0.6264, 0.2259], ["Si", 0.9986, 0.2486, 0.1799], ["Ge", 0.2514, 0.0014, 0.1799], ["Si", 0.9986, 0.7486, 0.1799], ["Ge", 0.2514, 0.5014, 0.1799], ["Si", 0.4986, 0.2486, 0.1799], ["Ge", 0.7514, 0.0014, 0.1799], ["Si", 0.4986, 0.7486, 0.1799], ["Ge", 0.7514, 0.5014, 0.1799], ["Si", 0.1236, 0.1264, 0.135], ["Si", 0.3764, 0.3736, 0.135], ["Si", 0.1236, 0.6264, 0.135], ["Si", 0.3764, 0.8736, 0.135], ["Si", 0.6236, 0.1264, 0.135], ["Si", 0.8764, 0.3736, 0.135], ["Si", 0.6236, 0.6264, 0.135], ["Si", 0.8764, 0.8736, 0.135], ["Si", 0.0013, 0.9939, 0.09], ["Si", 0.2497, 0.2542, 0.0912], ["Si", 0.0008, 0.4995, 0.089], ["Si", 0.2535, 0.7462, 0.0898], ["Si", 0.5032, 0.9969, 0.0898], ["Si", 0.7547, 0.248, 0.0922], ["Si", 0.4993, 0.4999, 0.0917], ["Si", 0.7516, 0.7511, 0.0872], ["Ge", 0.1251, 0.3714, 0.0417], ["Si", 0.3859, 0.1379, 0.0503], ["Ge", 0.124, 0.8629, 0.043], ["Si", 0.3833, 0.6243, 0.045], ["Ge", 0.6273, 0.3737, 0.0495], ["Si", 0.8776, 0.1243, 0.0475], ["Ge", 0.6162, 0.8668, 0.0382], ["Si", 0.8841, 0.627, 0.043], ["Si", 0.0242, 0.2141, 0.0019], ["Ge", 0.2525, 0.0164, 0.0088], ["Si", 0.0288, 0.7156, 0.994], ["Ge", 0.2533, 0.5126, 0.9946], ["Si", 0.5182, 0.2451, 0.0025], ["Ge", 0.7254, 0.0319, 0.9997], ["Si", 0.5143, 0.7122, 0.9917], ["Ge", 0.7357, 0.511, 0.0013], ["O", 0.1533, 0.0484, 0.9062], ["O", 0.9979, 0.0394, 0.497], ["O", 0.022, 0.5345, 0.8022], ["O", 0.4105, 0.7334, 0.8439], ["Hf", 0.494, 0.0822, 0.7504], ["Hf", 0.0243, 0.1663, 0.8967], ["Hf", 0.5304, 0.5938, 0.8189], ["Hf", 0.7995, 0.2022, 0.5735], ["O", 0.8348, 0.9165, 0.7749], ["O", 0.32, 0.3799, 0.6967], ["O", 0.7701, 0.2435, 0.5095], ["Hf", 0.9974, 0.3464, 0.8138], ["O", 0.4604, 0.4793, 0.6109], ["O", 0.5393, 0.9768, 0.5644], ["O", 0.927, 0.3986, 0.7322], ["O", 0.7418, 0.8019, 0.5607], ["Hf", 0.3752, 0.6508, 0.6105], ["Hf", 0.5223, 0.8792, 0.6788], ["O", 0.5312, 0.9568, 0.8019], ["O", 0.0604, 0.9949, 0.7438], ["O", 0.2199, 0.8225, 0.9082], ["O", 0.6784, 0.9304, 0.6326], ["O", 0.0852, 0.5844, 0.5899], ["O", 0.7177, 0.6894, 0.4844], ["O", 0.1008, 0.1908, 0.8369], ["Si", 0.6702, 0.9214, 0.5793], ["O", 0.6242, 0.618, 0.9813], ["O", 0.3177, 0.5093, 0.9386], ["O", 0.3985, 0.7485, 0.6703], ["O", 0.7714, 0.4368, 0.9527], ["Hf", 0.2123, 0.5588, 0.811], ["O", 0.9531, 0.7252, 0.5355], ["O", 0.9816, 0.2044, 0.7699], ["O", 0.4805, 0.5328, 0.6918], ["O", 0.5517, 0.2333, 0.7071], ["O", 0.2393, 0.5954, 0.6563], ["O", 0.1045, 0.8982, 0.5457], ["O", 0.2048, 0.1962, 0.5009], ["O", 0.6588, 0.7146, 0.8253], ["O", 0.117, 0.6247, 0.4738], ["O", 0.4951, 0.7499, 0.5769], ["O", 0.5917, 0.1898, 0.7963], ["Hf", 0.4898, 0.0994, 0.8491], ["O", 0.2636, 0.7798, 0.5848], ["O", 0.4422, 0.732, 0.9462], ["O", 0.6566, 0.7425, 0.6748], ["O", 0.3578, 0.1211, 0.7928], ["Hf", 0.361, 0.8593, 0.7962], ["O", 0.1514, 0.6306, 0.8681], ["O", 0.8114, 0.6068, 0.6114], ["O", 0.9329, 0.8743, 0.6118], ["O", 0.8295, 0.3643, 0.6001], ["O", 0.0114, 0.1942, 0.6839], ["Si", 0.738, 0.4743, 0.6122], ["O", 0.8803, 0.8223, 0.8584], ["O", 0.4227, 0.2508, 0.8736], ["O", 0.4018, 0.9291, 0.7316], ["Hf", 0.1917, 0.254, 0.6642], ["O", 0.3302, 0.9848, 0.9594], ["O", 0.8277, 0.1222, 0.6376], ["O", 0.6002, 0.4717, 0.87], ["O", 0.2772, 0.7657, 0.4983], ["O", 0.1063, 0.3999, 0.6451], ["Hf", 0.9843, 0.5826, 0.7377], ["O", 0.2667, 0.7057, 0.7721], ["O", 0.6077, 0.138, 0.9861], ["O", 0.966, 0.7552, 0.9487], ["Si", 0.9308, 0.2521, 0.7231], ["Hf", 0.393, 0.8662, 0.5421], ["Hf", 0.696, 0.3113, 0.7694], ["O", 0.4848, 0.0417, 0.6508], ["Hf", 0.6334, 0.5996, 0.7168], ["O", 0.2083, 0.2369, 0.7337], ["O", 0.3759, 0.9824, 0.8752], ["O", 0.1875, 0.374, 0.798], ["Hf", 0.1423, 0.6985, 0.545], ["O", 0.6692, 0.4515, 0.6591], ["O", 0.3674, 0.5195, 0.8561], ["Si", 0.9548, 0.893, 0.7445], ["O", 0.8165, 0.6345, 0.7152], ["O", 0.3619, 0.4812, 0.769], ["O", 0.3599, 0.3744, 0.4682], ["O", 0.9096, 0.8987, 0.6917], ["O", 0.7625, 0.02, 0.556], ["O", 0.9615, 0.3407, 0.8775], ["O", 0.8615, 0.8787, 0.4678], ["O", 0.6244, 0.2061, 0.6096], ["Hf", 0.1408, 0.0778, 0.5469], ["Hf", 0.1623, 0.1002, 0.7849], ["O", 0.5254, 0.5254, 0.4907], ["O", 0.2096, 0.9381, 0.8085], ["Hf", 0.6681, 0.1149, 0.6683], ["Hf", 0.7367, 0.876, 0.827], ["Hf", 0.9149, 0.9044, 0.5448], ["O", 0.167, 0.5137, 0.7337], ["O", 0.8817, 0.0827, 0.8742], ["Hf", 0.4511, 0.4008, 0.9029], ["O", 0.8063, 0.3527, 0.8162], ["Hf", 0.4619, 0.4507, 0.5454], ["Hf", 0.9829, 0.0353, 0.6427], ["O", 0.778, 0.0203, 0.9452], ["O", 0.3593, 0.2479, 0.632], ["Si", 0.1054, 0.5474, 0.6399], ["O", 0.9724, 0.2417, 0.9542], ["O", 0.1503, 0.1046, 0.6237], ["O", 0.5057, 0.6853, 0.7549], ["O", 0.3141, 0.5611, 0.5529], ["Hf", 0.7826, 0.4085, 0.8898], ["O", 0.6322, 0.9937, 0.7166], ["O", 0.4534, 0.2732, 0.5472], ["O", 0.7851, 0.2159, 0.7188], ["Hf", 0.4518, 0.1369, 0.5895], ["Hf", 0.4822, 0.3684, 0.6633], ["Si", 0.2683, 0.9612, 0.9117], ["O", 0.6567, 0.0132, 0.8696], ["Hf", 0.9779, 0.699, 0.887], ["Hf", 0.8412, 0.7451, 0.6573], ["O", 0.7052, 0.2329, 0.8981], ["Hf", 0.3331, 0.6191, 0.7174], ["O", 0.662, 0.4988, 0.5652], ["O", 0.0059, 0.7564, 0.7529], ["O", 0.9701, 0.1055, 0.5749], ["Si", 0.2539, 0.3834, 0.7477], ["O", 0.6271, 0.4789, 0.7693], ["O", 0.4476, 0.9313, 0.4839], ["O", 0.1388, 0.6239, 0.9791], ["Hf", 0.7955, 0.6224, 0.5366], ["O", 0.3168, 0.0311, 0.5611], ["O", 0.6149, 0.1086, 0.4658], ["O", 0.0048, 0.6235, 0.6694], ["O", 0.4696, 0.3266, 0.9625], ["O", 0.1357, 0.1213, 0.9938], ["O", 0.8657, 0.569, 0.8822], ["Hf", 0.3199, 0.6754, 0.9008], ["O", 0.9068, 0.513, 0.4984], ["Si", 0.753, 0.0946, 0.8999]]}, "structure_after_r2scan": {"lattice_angstrom": [[10.99, 0.0, 0.0], [0.0, 10.99, 0.0], [0.0, 0.0, 30.538]], "sites_fractional": [["Si", 0.9654, 0.9832, 0.4479], ["Si", 0.2611, 0.2659, 0.4549], ["Si", 0.0039, 0.5387, 0.4555], ["Si", 0.23, 0.7255, 0.4503], ["Si", 0.5128, 0.0179, 0.4449], ["Si", 0.7225, 0.2139, 0.4574], ["Si", 0.4668, 0.4714, 0.4475], ["Si", 0.7706, 0.7722, 0.4437], ["Ge", 0.1103, 0.3757, 0.4137], ["Si", 0.3717, 0.1343, 0.4061], ["Ge", 0.1203, 0.8738, 0.4083], ["Si", 0.3697, 0.6208, 0.4052], ["Ge", 0.6234, 0.3658, 0.4101], ["Si", 0.8658, 0.1284, 0.4062], ["Ge", 0.6194, 0.8741, 0.403], ["Si", 0.8839, 0.6359, 0.4021], ["Si", 0.9964, 0.2507, 0.3622], ["Ge", 0.2505, 0.002, 0.3613], ["Si", 0.0046, 0.7539, 0.3575], ["Ge", 0.2409, 0.4947, 0.3612], ["Si", 0.5002, 0.2497, 0.3598], ["Ge", 0.7497, 0.0005, 0.3583], ["Si", 0.4951, 0.7452, 0.3597], ["Ge", 0.7501, 0.4989, 0.3622], ["Si", 0.1236, 0.1264, 0.3149], ["Si", 0.3764, 0.3736, 0.3149], ["Si", 0.1236, 0.6264, 0.3149], ["Si", 0.3764, 0.8736, 0.3149], ["Si", 0.6236, 0.1264, 0.3149], ["Si", 0.8764, 0.3736, 0.3149], ["Si", 0.6236, 0.6264, 0.3149], ["Si", 0.8764, 0.8736, 0.3149], ["Si", 0.9986, 0.0014, 0.2709], ["Si", 0.2514, 0.2486, 0.2709], ["Si", 0.9986, 0.5014, 0.2709], ["Si", 0.2514, 0.7486, 0.2709], ["Si", 0.4986, 0.0014, 0.2709], ["Si", 0.7514, 0.2486, 0.2709], ["Si", 0.4986, 0.5014, 0.2709], ["Si", 0.7514, 0.7486, 0.2709], ["Ge", 0.1236, 0.3736, 0.2259], ["Si", 0.3764, 0.1264, 0.2259], ["Ge", 0.1236, 0.8736, 0.2259], ["Si", 0.3764, 0.6264, 0.2259], ["Ge", 0.6236, 0.3736, 0.2259], ["Si", 0.8764, 0.1264, 0.2259], ["Ge", 0.6236, 0.8736, 0.2259], ["Si", 0.8764, 0.6264, 0.2259], ["Si", 0.9986, 0.2486, 0.1799], ["Ge", 0.2514, 0.0014, 0.1799], ["Si", 0.9986, 0.7486, 0.1799], ["Ge", 0.2514, 0.5014, 0.1799], ["Si", 0.4986, 0.2486, 0.1799], ["Ge", 0.7514, 0.0014, 0.1799], ["Si", 0.4986, 0.7486, 0.1799], ["Ge", 0.7514, 0.5014, 0.1799], ["Si", 0.1236, 0.1264, 0.135], ["Si", 0.3764, 0.3736, 0.135], ["Si", 0.1236, 0.6264, 0.135], ["Si", 0.3764, 0.8736, 0.135], ["Si", 0.6236, 0.1264, 0.135], ["Si", 0.8764, 0.3736, 0.135], ["Si", 0.6236, 0.6264, 0.135], ["Si", 0.8764, 0.8736, 0.135], ["Si", 0.9994, 0.9957, 0.0904], ["Si", 0.2501, 0.2549, 0.0921], ["Si", 0.0018, 0.4992, 0.0887], ["Si", 0.2524, 0.7468, 0.0904], ["Si", 0.5033, 0.9961, 0.0904], ["Si", 0.7539, 0.249, 0.0926], ["Si", 0.5001, 0.4991, 0.0922], ["Si", 0.7532, 0.7483, 0.0872], ["Ge", 0.1295, 0.3735, 0.0419], ["Si", 0.3843, 0.1371, 0.0519], ["Ge", 0.1211, 0.8635, 0.0441], ["Si", 0.3847, 0.626, 0.0466], ["Ge", 0.6252, 0.3713, 0.0494], ["Si", 0.8779, 0.1281, 0.0478], ["Ge", 0.6189, 0.867, 0.0395], ["Si", 0.8837, 0.6228, 0.0412], ["Si", 0.0272, 0.2175, 0.0034], ["Ge", 0.2486, 0.0172, 0.0124], ["Si", 0.0298, 0.7182, 0.9947], ["Ge", 0.2553, 0.5187, 0.9965], ["Si", 0.5168, 0.2391, 0.0036], ["Ge", 0.7264, 0.0319, 0.0025], ["Si", 0.5198, 0.7111, 0.9952], ["Ge", 0.7349, 0.5024, 0.0002], ["O", 0.2024, 0.0815, 0.9079], ["O", 0.0015, 0.038, 0.4957], ["O", 0.027, 0.5395, 0.8056], ["O", 0.4398, 0.7351, 0.8474], ["Hf", 0.5041, 0.0957, 0.7536], ["Hf", 0.054, 0.1768, 0.9008], ["Hf", 0.5193, 0.5765, 0.8201], ["Hf", 0.7988, 0.1964, 0.5697], ["O", 0.8587, 0.9295, 0.7724], ["O", 0.3431, 0.4164, 0.7028], ["O", 0.7721, 0.2426, 0.5067], ["Hf", 0.0074, 0.344, 0.8131], ["O", 0.4748, 0.5069, 0.6159], ["O", 0.5391, 0.9982, 0.5613], ["O", 0.9556, 0.3958, 0.7362], ["O", 0.7436, 0.799, 0.5599], ["Hf", 0.3888, 0.6748, 0.612], ["Hf", 0.5379, 0.8949, 0.6784], ["O", 0.5395, 0.975, 0.8058], ["O", 0.0939, 0.9905, 0.7469], ["O", 0.2545, 0.8466, 0.9041], ["O", 0.6742, 0.9351, 0.6306], ["O", 0.1, 0.6011, 0.5913], ["O", 0.723, 0.6888, 0.4838], ["O", 0.1143, 0.1973, 0.8381], ["Si", 0.6558, 0.9119, 0.5781], ["O", 0.6236, 0.6121, 0.9821], ["O", 0.3211, 0.5144, 0.9409], ["O", 0.4215, 0.7544, 0.6733], ["O", 0.7552, 0.4209, 0.9505], ["Hf", 0.2143, 0.5692, 0.8134], ["O", 0.9585, 0.7296, 0.5358], ["O", 0.9917, 0.1963, 0.7713], ["O", 0.5255, 0.5513, 0.7006], ["O", 0.567, 0.2521, 0.7104], ["O", 0.255, 0.6136, 0.6572], ["O", 0.1064, 0.9046, 0.548], ["O", 0.2045, 0.2014, 0.4987], ["O", 0.6825, 0.7063, 0.8013], ["O", 0.1227, 0.63, 0.4738], ["O", 0.5154, 0.7902, 0.5831], ["O", 0.6128, 0.1963, 0.7979], ["Hf", 0.5476, 0.112, 0.8576], ["O", 0.2759, 0.7954, 0.5842], ["O", 0.4492, 0.737, 0.9496], ["O", 0.6823, 0.7678, 0.6862], ["O", 0.3632, 0.1595, 0.7841], ["Hf", 0.3884, 0.8538, 0.7953], ["O", 0.1596, 0.6443, 0.8713], ["O", 0.819, 0.6034, 0.615], ["O", 0.9311, 0.8746, 0.6124], ["O", 0.8455, 0.3624, 0.5922], ["O", 0.0238, 0.1912, 0.6848], ["Si", 0.754, 0.4668, 0.6098], ["O", 0.8934, 0.8066, 0.8528], ["O", 0.4504, 0.2612, 0.8717], ["O", 0.4213, 0.938, 0.7337], ["Hf", 0.2011, 0.2653, 0.6629], ["O", 0.3423, 0.9816, 0.9673], ["O", 0.8346, 0.1266, 0.6378], ["O", 0.604, 0.4753, 0.8707], ["O", 0.2783, 0.7779, 0.4978], ["O", 0.1211, 0.4159, 0.6468], ["Hf", 0.9979, 0.5848, 0.7395], ["O", 0.2694, 0.7111, 0.7756], ["O", 0.6104, 0.1367, 0.986], ["O", 0.9721, 0.7577, 0.9478], ["Si", 0.947, 0.2503, 0.7247], ["Hf", 0.3951, 0.8879, 0.5413], ["Hf", 0.7038, 0.3198, 0.7672], ["O", 0.4894, 0.0589, 0.652], ["Hf", 0.6554, 0.6425, 0.7354], ["O", 0.212, 0.261, 0.7306], ["O", 0.4311, 0.0105, 0.8888], ["O", 0.1974, 0.3823, 0.7995], ["Hf", 0.1478, 0.7147, 0.5446], ["O", 0.6835, 0.4166, 0.6523], ["O", 0.3691, 0.5248, 0.8597], ["Si", 0.9814, 0.8984, 0.7438], ["O", 0.83, 0.6219, 0.7165], ["O", 0.3764, 0.4943, 0.7766], ["O", 0.3609, 0.3751, 0.4663], ["O", 0.9387, 0.9029, 0.6912], ["O", 0.7584, 0.0135, 0.5558], ["O", 0.9671, 0.3381, 0.8771], ["O", 0.8613, 0.8806, 0.4671], ["O", 0.6333, 0.2023, 0.6044], ["Hf", 0.1395, 0.0858, 0.5447], ["Hf", 0.1862, 0.1076, 0.7869], ["O", 0.5279, 0.5257, 0.4913], ["O", 0.2554, 0.9578, 0.813], ["Hf", 0.6746, 0.1354, 0.6677], ["Hf", 0.7577, 0.8651, 0.8194], ["Hf", 0.9116, 0.908, 0.545], ["O", 0.1812, 0.5255, 0.7375], ["O", 0.9199, 0.0724, 0.885], ["Hf", 0.4558, 0.4043, 0.9058], ["O", 0.8148, 0.3559, 0.8156], ["Hf", 0.4771, 0.4661, 0.5495], ["Hf", 0.9885, 0.0414, 0.6407], ["O", 0.7821, 0.0056, 0.9489], ["O", 0.3732, 0.267, 0.6379], ["Si", 0.122, 0.5631, 0.641], ["O", 0.9834, 0.2568, 0.9553], ["O", 0.1526, 0.1251, 0.6199], ["O", 0.4901, 0.7053, 0.7602], ["O", 0.3355, 0.5813, 0.555], ["Hf", 0.7896, 0.4026, 0.8881], ["O", 0.6453, 0.0128, 0.715], ["O", 0.4487, 0.2924, 0.552], ["O", 0.8002, 0.2265, 0.7185], ["Hf", 0.454, 0.1497, 0.5913], ["Hf", 0.5019, 0.3947, 0.6672], ["Si", 0.3068, 0.9816, 0.9156], ["O", 0.701, 0.9838, 0.8675], ["Hf", 0.9827, 0.6915, 0.8877], ["Hf", 0.8557, 0.7462, 0.6582], ["O", 0.7052, 0.1968, 0.8923], ["Hf", 0.3549, 0.6219, 0.7195], ["O", 0.6722, 0.5021, 0.5648], ["O", 0.0168, 0.7582, 0.7542], ["O", 0.968, 0.099, 0.5733], ["Si", 0.2654, 0.3948, 0.75], ["O", 0.6293, 0.4833, 0.7735], ["O", 0.4473, 0.9387, 0.4822], ["O", 0.1433, 0.6306, 0.9796], ["Hf", 0.8043, 0.6244, 0.535], ["O", 0.3169, 0.0459, 0.5602], ["O", 0.6161, 0.111, 0.4645], ["O", 0.0203, 0.6335, 0.6715], ["O", 0.466, 0.3204, 0.9635], ["O", 0.1289, 0.1145, 0.9927], ["O", 0.8668, 0.5618, 0.8858], ["Hf", 0.3331, 0.688, 0.9029], ["O", 0.917, 0.5165, 0.4979], ["Si", 0.7815, 0.0691, 0.9016]]}, "definitions": "The barrier for holes is the channel's valence edge less the insulator's, and that for electrons is the insulator's conduction edge less the channel's. By our own rule, the glass's valence edge passes over one filled level for every 20 anions, which in oxides usually puts it 0.2 to 0.7 eV under the highest, and with nitrogen can put it further. Its conduction edge passes over up to as many empty levels that are spread over fewer than ten atoms.", "run_times": ["r²SCAN and HSE06 on the channel's crystal in our DFT code (8 atoms): 120 s on 16 vCPUs (Intel Xeon).", "melt, quench and vibrations of the glass with PET-MAD, 6 runs (105 atoms): 2,193 to 2,435 s each on 4 vCPUs (AMD EPYC).", "r²SCAN relaxation of the glass in our DFT code, 6 runs (105 atoms): 224 to 977 s each on 16 vCPUs (AMD EPYC, Intel Xeon).", "levels of the glass in our DFT code, once with HSE06 and twice with dielectric-dependent PBE0, 6 runs (105 atoms): 405 to 776 s each on 16 vCPUs (AMD EPYC, Intel Xeon).", "melt and quench of the insulator on the channel with PET-MAD, 10 runs (224 atoms): 981 to 1,830 s each on 16 vCPUs (AMD EPYC).", "r²SCAN relaxation of the stack in our DFT code, 10 runs (224 atoms): 171 to 365 s each on 16 vCPUs (AMD EPYC, Intel Xeon)."]}